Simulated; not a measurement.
{"formula": "Ag2GaAlSe4", "space_group": "I-4", "property": "large polarons", "method": {"name": "r²SCAN+rVV10, by Fröhlich's model and Feynman's solution of it, from the band masses, the Born charges and the vibrations at Γ, with the response to a field in r²SCAN", "program": "dft", "known_error": "In our tests on six simple semiconductors and halides, the electrons' coupling lay within 20% of the value that follows from measurements in five (listed by Devreese, arXiv:cond-mat/0004497) and was half of it in CuCl (whose measured phonon we took from memory), and holes, edges of d or f bands and compounds of Pb, Bi or Po weren't tested."}, "notes": ["Spin–orbit coupling is left out. Where an edge is made of the levels of Se, other than s levels, it can change that carrier's mass severalfold, and the other values change with the mass.", "Masses are in electron masses, at the polar phonons' energy from each band edge, and α is the Fröhlich coupling. The model leaves out short-range forces, which can trap a carrier whatever its α.", "The remaining notes are on the crystal's structure and ground state.", "r²SCAN+rVV10 puts Cu's and Ag's filled d levels too high, so such a compound's gap is typically 0.6 to 1.1 eV too narrow, and can close."], "caution": "Some of these results are doubtful; see the notes after them.", "structure": {"cell": {"a": 5.984, "c": 10.888}, "sites": [["Ag", "2a", 0, 0, 0], ["Ag", "2c", 0, 0.5, 0.25], ["Ga", "2b", 0, 0, 0.5], ["Al", "2d", 0, 0.5, 0.75], ["Se", "8g", 0.2163, 0.251, 0.626]], "relaxed_in": "r²SCAN+rVV10", "starting_structure": "a calculated one from the Open Quantum Materials Database"}, "values": {"electron_frohlich_coupling": 0.322, "electron_polaron_binding_meV": 9.2, "electron_polaron_mass_m_e": 0.15, "hole_frohlich_coupling": 0.66, "hole_polaron_binding_meV": 19, "hole_polaron_mass_m_e": 0.62, "mean_longitudinal_polar_phonon_meV": 28}, "ground_state": {"method": "r²SCAN+rVV10", "program": "dft", "energy_above_hull_meV_per_atom": 1, "magnetic_order": "none"}, "notes_on_the_results": {"notes": ["ε∞ is 6.86 and ε₀ is 9.32, and 1/ε∞ − 1/ε₀, as a mean over directions, is 0.0384. The longitudinal polar modes that screen most lie between 18 and 46 meV.", "Electrons, at Γ: the conductivity mass is 0.14, and α uses ⟨√m⟩² = 0.13. Summed over the polar modes, α is 0.32, and with a mean phonon of 28 meV the length √(ħ/2mω) is 31.5 Å. The polaron is bound by 9.2 meV, and its mass is 0.15.", "Holes, at Γ: the conductivity mass is 0.53, and α uses ⟨√m⟩² = 0.56. Summed over the polar modes, α is 0.66, and with a mean phonon of 28 meV the length √(ħ/2mω) is 15.5 Å. The polaron is bound by 18.7 meV, and its mass is 0.62. With the band's anisotropy, the coupling adds to the polaron's mass, to first order, as α = 0.86 would in a round band. By direction and band, the masses run from about 0.16 to 1.2 or more, so one mass stands for them only roughly.", "Each band within 0.12 eV of an edge is calculated out to 0.4 Å⁻¹ from it, and interpolated smoothly between the calculated directions. The conductivity mass is from the carriers' mean squared speed in those bands, by Boltzmann's weights. Their kT is set to two fifths of the phonons' energy, so that a parabolic band's current would be carried at that energy.", "For the coupling and the range of masses, a band is taken as a parabola in each direction, which understates α and the polaron's mass where it flattens further out. Where it doesn't reach the phonons' energy, the parabola is fitted where it comes nearest to that, and is rough. In the coupling, a split-off band counts by its Boltzmann factor at 300 K, or is left out if it's over 0.04 eV away and flat in some direction. A polaron's mass is the conductivity mass times the factor that Feynman's whole solution gives for the ellipsoid that best fits its band.", "With so narrow a calculated gap, ε∞ and a light band's mass can be far off, and the polarons' values with them."]}, "run_times": {"this_property": ["r²SCAN+rVV10 finite-difference Γ-point phonons with their ground state (8 atoms, 128 k-points): 3.1 min on 16 vCPUs (AMD EPYC).", "r²SCAN DFPT permittivity and Born charges with their ground state (8 atoms, 128 k-points, 192-point k-mesh for the field's response in a reduced basis): 2.6 min on 16 vCPUs (AMD EPYC).", "r²SCAN+rVV10 single point with band energies, 3 runs (8 atoms, 4×4×4 k-mesh): from 38 s (bands at 10 k-points) to 95 s (bands at 169 k-points) on 4 vCPUs (Intel Xeon), summing to 3.0 min.", "Together these used 1.7 vCPU-hours."]}}